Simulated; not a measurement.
{"formula": "CuZn6Al2", "space_group": "C2/m", "property": "plasma frequency and Fermi velocity", "method": {"name": "r²SCAN", "program": "The DFT code and BoltzTraP2 26.3.1", "known_error": "In our tests on 28 metals, its plasma frequencies missed the measured ones by 13% in the median and were mostly too high, most of all in the magnets Fe and FeSn, at 1.7 and 2.6 times the measured."}, "notes": ["BoltzTraP2 interpolated the bands from 6320 irreducible k-points. The sums over the Fermi surface are at 300 K, without spin–orbit coupling. The plasma frequency is Drude's, unscreened. All electrons are taken to have one mean free path λ, which isn't calculated. Correlations that make electrons heavier are left out."], "caution": "The crystal's structure or ground state is in some doubt; see the notes after the results.", "values": {"plasma_frequency_eV": 6.49, "rms_fermi_velocity_1e5_m_per_s": 10.0, "resistivity_times_mean_free_path_1e-16_ohm_m2": 12.7, "lowest_plasma_frequency_eV": 6.3, "highest_plasma_frequency_eV": 6.86, "resistivity_times_mean_free_path_along_best_axis_1e-16_ohm_m2": 12.1, "resistivity_times_mean_free_path_along_worst_axis_1e-16_ohm_m2": 13.6}, "structure": {"cell": {"a": 12.861, "b": 2.6, "c": 8.275, "beta": 98.17}, "sites": [["Cu", "2a", 0, 0, 0], ["Zn", "4i", 0.104, 0, 0.5715], ["Zn", "4i", 0.228, 0, 0.3112], ["Zn", "4i", 0.3311, 0, 0.977], ["Al", "4i", 0.4652, 0, 0.7325]], "relaxed_in": "r²SCAN", "starting_structure": "a calculated one from the Alexandria database"}, "ground_state": {"method": "r²SCAN", "program": "dft", "energy_above_hull_meV_per_atom": 80, "magnetic_order": "none"}, "notes_on_the_results": {"notes": ["The plasma frequency is 6.86 eV at 3° from [10−1] and 6.30 across that direction, with a root mean square of 6.49. On their own k-mesh, these sums have 0.24 states per eV and atom at the Fermi level.", "The resistivity times λ is 12.1 × 10⁻¹⁶ Ω m² at 4° from [10−1], 12.5 along b and 13.6 at 21° from [101], with a harmonic mean of 12.7.", "The remaining notes are on the crystal's structure and ground state.", "The crystal's relaxation began in space group P-1 with 9 atoms in the primitive cell, and ended within 0.03 Å of the higher symmetry of space group C2/m.", "Started from a learned potential's guess instead, DFT relaxes the crystal into another form, with space group C2/m and 14.81 Å³ per atom, which is 4 meV per atom lower."]}, "run_times": {"this_property": ["r²SCAN single point with band energies, 11 runs (9 atoms, 360 k-points): from 13 s (bands at 320 k-points) to 55 s (bands at 1,580 k-points) on 16 vCPUs (Intel Xeon), summing to 5.5 min.", "BoltzTraP2, band interpolation and Boltzmann transport, 3 runs (9 atoms, 6 bands): from 15 s (272 irreducible k-points) to 28 s (2,090 irreducible k-points) on 4 vCPUs (Intel Xeon), summing to 58 s.", "BoltzTraP2, band interpolation and Boltzmann transport (9 atoms, 6 bands, 6,320 irreducible k-points): 75 s on 32 vCPUs (AMD EPYC).", "Together these used 2.2 vCPU-hours."]}}